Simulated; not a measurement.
{"material": "I4/mmm ZrAl₃(001) on Pnma SrNbO₃(010)", "family": "joints between two conductors", "design": {"substrate": "SrNbO3", "film": "ZrAl3", "fit": 1}, "method": "One abrupt interface between two stoichiometric slabs in vacuum, at 0 K, with the film strained to the substrate. Indices are on the axes of each space group's standard setting. Each crystal was relaxed beforehand in r²SCAN+rVV10 in VASP. The learned potential PET-MAD ranked its faces and endings, and with D3 chose the arrangement, and but for magnetic metals and some other magnets set the film's thinning and inner displacements and each slab's far face, which DFT holds as they are. r²SCAN+rVV10 in our DFT code (PAW, 480 eV, dipole correction) relaxed up to 6 Å on each side of the interface, and the same atoms of each slab alone, for up to three pairs of endings. The values are those of the pair with the highest work of separation less the cost of its two cuts, which is the potential's less what the bare slabs gain in DFT.", "check_against_measurements": {"summary": "The works were compared with published values for 30 pairs. The 6 pairs of solid elements, whose values rest on estimated surface energies, were 0.27 J/m² off (root mean square), but the 24 of a metal on a carbide, nitride or boride, mostly measured as liquid drops and then raised by 28% (the median by which the solid metals' calculated surface energies exceed their liquids' measured surface tensions), were 1.3 J/m² too high on average, and their differences hardly beat predicting none (1.15 against 1.26 J/m²). The work functions of 41 faces, nearly all of elements, were 0.31 eV off, and 0.11 eV too low on average. Works between other compounds, and the distance, are unchecked. About a fifth of the library was added after this comparison: most of its magnets, ordered alloys and semimetals, every crystal of over 24 atoms, and those with Pr, Nd or a noble gas.", "properties": {"work of separation": {"bar": "missed, with an error in a change of 1.18 J/m², against a bar of 0.45 and 1.44 for predicting no change", "least_change_taken_as_resolved": "1.45 J/m²"}, "contact potential": {"bar": "missed, with an error in a change of 0.41 eV, against a bar of 0.30 and 0.82 for predicting no change", "least_change_taken_as_resolved": "0.45 eV"}}}, "warnings": ["SrNbO₃ is taken to have no magnetic order, and so has no spin here, whether or not r²SCAN would give it a moment.", "Nothing tests how far the two crystals would react in time, or whether this interface could be grown. Other faces, endings or oxygen contents can give very different values."], "substrate": {"formula": "SrNbO3", "space_group": "Pnma", "lattice_lengths_A": [5.676, 8.051, 5.684], "face": "(010)", "cells_in_the_ending": 1, "outer_planes_before_relaxing": "Nb₂O₄, Sr₂O₂ at 2.1 Å", "on_the_relaxed_bare_face": "each element's outermost atom lies at a depth of 0.0 Å for O, 0.1 Å for Nb and 1.9 Å for Sr", "bare_work_function_eV": 1.97}, "film": {"formula": "ZrAl3", "space_group": "I4/mmm", "lattice_lengths_A": [3.994, 3.994, 17.179], "face": "(001)", "cells_in_the_ending": 1, "outer_planes_before_relaxing": "ZrAl, Al₂ at 2.2 Å", "on_the_relaxed_bare_face": "each element's outermost atom lies at a depth of 0.0 Å for Al and 0.2 Å for Zr", "note": "The lattice lengths are the unstrained crystal's, and the bare levels the strained film's.", "bare_work_function_eV": 4.26}, "fit": "2 cells of ZrAl₃(001) on 1 of SrNbO₃(010), with [110] along [100], in 32.3 Å² and 62 atoms; the film is strained by +0.6% and +0.5% in the plane and −0.3% along its normal", "values": {"work_of_separation_J_per_m2": 2.6, "shortest_distance_across_A": 2.01, "contact_potential_eV": 2.29}, "standard_errors": {}, "definitions": {"work_of_separation_J_per_m2": "The energy to part the interface into two relaxed slabs, with the film still strained.", "shortest_distance_across_A": "The shortest distance between an atom of the substrate and one of the film.", "contact_potential_eV": "The film's work function less the substrate's, on the bare faces that join."}, "search": ["the learned potential PET-MAD, with D3's dispersion, relaxed 32 placings of 4 pairs of endings, and has a work of separation of 2.65 J/m² for this one", "SrNbO₃ ends, before relaxing and in one cell of its face, in Nb₂O₄, Sr₂O₂ at 2.1 Å", "ZrAl₃ ends, before relaxing and in one cell of its face, in ZrAl, Al₂ at 2.2 Å"], "other_endings": ["in the same DFT with ZrAl₃ ending in Al₂, ZrAl at 2.2 Å, which ranks 0.33 J/m² behind: contact potential +2.28 eV and work of separation 2.27 J/m², with a bare work function of 4.25 eV for ZrAl₃ and Al–O nearest across (its joined cell's furthest atom, of O, moved 0.55 Å)", "in the same DFT with SrNbO₃ ending in Sr₂O₂, Nb₂O₄ at 2.0 Å, which ranks 0.73 J/m² behind: contact potential +1.86 eV and work of separation 1.87 J/m², with a bare work function of 2.40 eV for SrNbO₃ and Zr–O nearest across (its joined cell's furthest atom, of Al, moved 0.32 Å)"], "bonding": "shortest distance across 2.01 Å (Al–O, the film's atom first); contacts within 1.17 times their covalent radii and 0.7 Å of both atoms' shortest: Al–O 3.1 per nm² at 2.01 Å, Zr–O 6.2 per nm² at 2.29–2.34 Å, Al–Nb 6.2 per nm² at 2.97 Å, Zr–Nb 6.2 per nm² at 3.02 Å", "structure": {"cell_A": [[5.676, 0.0, 0.0], [0.0, 5.684, 0.0], [0.0, 0.0, 40.32]], "symbols": "Sr Sr O O O O Nb Nb O O Sr Sr O O O O Nb Nb O O Sr Sr O O O O Nb Nb O O Al Al Al Zr Al Al Zr Al Al Al Al Zr Al Al Zr Al Al Al Al Zr Al Al Zr Al Al Al Al Zr Al Al Zr Al", "substrate_atoms": 30, "positions_from_the_learned_potential_A": [[5.52, 2.75, 6.77], [2.7, 0.09, 6.77], [2.92, 2.55, 6.61], [0.06, 0.28, 6.61], [4.1, 4.4, 8.45], [1.27, 4.12, 8.44], [5.66, 5.67, 8.6], [2.82, 2.85, 8.6], [1.55, 1.28, 8.79], [4.39, 1.56, 8.8], [0.08, 2.84, 10.67], [2.92, 0.01, 10.67], [2.81, 3.05, 10.61], [5.65, 5.47, 10.62], [4.35, 1.5, 12.47], [1.5, 1.34, 12.4], [2.85, 2.85, 12.65], [0.01, 5.68, 12.65], [1.34, 4.18, 12.72], [4.18, 4.35, 12.73], [0.06, 2.79, 14.76], [2.79, 0.04, 14.77], [2.76, 2.63, 14.58], [0.1, 0.2, 14.58], [4.27, 4.26, 16.05], [1.43, 4.26, 16.61], [5.64, 5.64, 16.71], [2.9, 2.88, 16.7], [1.42, 1.43, 16.57], [4.26, 1.41, 16.65], [2.85, 5.68, 33.71], [0.01, 5.67, 33.71], [1.43, 4.25, 31.62], [1.43, 1.41, 31.52], [0.01, 5.68, 29.49], [2.85, 5.67, 29.49], [1.43, 1.41, 27.48], [1.43, 4.25, 27.37], [0.01, 5.67, 25.23], [2.85, 5.68, 25.23], [1.43, 1.41, 23.16], [1.43, 4.25, 22.99], [0.02, 2.83, 20.96], [2.84, 2.83, 20.99], [1.43, 4.26, 18.97], [1.42, 1.42, 18.63], [0.01, 2.84, 33.71], [2.85, 2.83, 33.71], [4.26, 1.41, 31.62], [4.27, 4.25, 31.52], [2.85, 2.83, 29.49], [0.01, 2.83, 29.49], [4.27, 4.25, 27.48], [4.27, 1.41, 27.37], [2.85, 2.83, 25.23], [0.02, 2.83, 25.23], [4.27, 4.25, 23.12], [4.27, 1.41, 22.98], [2.84, 5.68, 20.97], [0.02, 5.68, 20.99], [4.26, 1.41, 18.98], [4.27, 4.25, 18.92]], "relaxed_positions_A": [[5.52, 2.75, 6.77], [2.7, 0.09, 6.77], [2.92, 2.55, 6.61], [0.06, 0.28, 6.61], [4.1, 4.4, 8.45], [1.27, 4.12, 8.44], [5.66, 5.67, 8.6], [2.82, 2.85, 8.6], [1.55, 1.28, 8.79], [4.39, 1.56, 8.8], [0.08, 2.84, 10.67], [2.92, 0.01, 10.67], [2.81, 3.05, 10.61], [5.65, 5.47, 10.62], [4.37, 1.53, 12.48], [1.53, 1.31, 12.43], [2.85, 2.85, 12.64], [0.01, 5.67, 12.64], [1.3, 4.14, 12.72], [4.14, 4.38, 12.75], [0.06, 2.79, 14.78], [2.78, 0.05, 14.78], [2.77, 2.64, 14.6], [0.09, 0.19, 14.6], [4.26, 4.26, 16.15], [1.43, 4.26, 16.63], [5.63, 5.64, 16.72], [2.89, 2.88, 16.72], [1.42, 1.42, 16.6], [4.26, 1.41, 16.68], [2.84, 5.68, 33.79], [0.0, 5.68, 33.79], [1.42, 4.26, 31.7], [1.42, 1.42, 31.6], [0.0, 5.68, 29.57], [2.84, 5.68, 29.57], [1.43, 1.42, 27.56], [1.42, 4.26, 27.45], [0.01, 5.68, 25.31], [2.85, 5.68, 25.31], [1.43, 1.42, 23.21], [1.43, 4.26, 23.07], [0.02, 2.82, 21.01], [2.84, 2.84, 21.05], [1.43, 4.27, 18.97], [1.42, 1.42, 18.61], [0.0, 2.84, 33.79], [2.84, 2.84, 33.79], [4.26, 1.42, 31.7], [4.26, 4.26, 31.6], [2.84, 2.84, 29.57], [0.0, 2.84, 29.57], [4.26, 4.26, 27.56], [4.26, 1.42, 27.45], [2.85, 2.84, 25.31], [0.01, 2.84, 25.31], [4.26, 4.26, 23.17], [4.26, 1.42, 23.07], [2.83, 5.69, 21.02], [0.01, 5.68, 21.05], [4.26, 1.41, 18.98], [4.27, 4.25, 18.96]], "largest_force_eV_per_A": 0.032}, "run_times": ["structure search with the learned potential PET-MAD and D3 (62 atoms): 164 s on 16 vCPUs (Intel Xeon).", "r²SCAN+rVV10 relaxation of a slab in our DFT code, 4 runs (30 to 62 atoms): 98 to 1,479 s each on 16 vCPUs (AMD EPYC, Intel Xeon).", "r²SCAN+rVV10 single point of a slab in our DFT code, 4 runs (30 to 62 atoms): 48 to 306 s each on 16 vCPUs (AMD EPYC, Intel Xeon).", "r²SCAN+rVV10 relaxation of a slab in our DFT code, 3 runs (32 to 62 atoms): 66 to 136 s each on 16 vCPUs (Intel Xeon).", "r²SCAN+rVV10 single point of a slab in our DFT code, 3 runs (32 to 62 atoms): 28 to 115 s each on 16 vCPUs (Intel Xeon)."]}